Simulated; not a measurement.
{"formula": "AgMoBr6", "space_group": "R-3", "property": "band gap", "method": {"name": "HSE06, without phonons or spin–orbit coupling", "program": "dft", "known_error": "In our one test on a magnet of a 4d or 5d metal HSE06's gap was about 2 eV wider than the measured one, and in 44 magnetic insulators of 3d metals it missed by 0.7 eV on average."}, "notes": ["The least direct gap is taken within one spin.", "HSE06's band edges were sought on its k-mesh, at points where the ground state's bands lie at or near their edges, and where its own levels pointed to a narrower gap. So a place that symmetry doesn't fix is usually taken from those bands, and is only rough.", "An atomic sphere holds only a third to three quarters of a 4d or 5d ion's spin.", "Coordinates of k are in the reciprocal axes of the conventional cell.", "The remaining notes are on the crystal's structure and ground state.", "r²SCAN+U+rVV10 can choose the wrong magnetic order, or give one to a crystal that really has none."], "caution": "Some of these results are doubtful; see the notes after them.", "values": {"band_gap_eV": 0.19, "gap_type": "indirect", "valence_top_at": "near k = (0.22, 0.22, 0.67)", "conduction_bottom_at": "zone-boundary point k = (0.5, 0, 0.5)", "least_direct_gap_eV": 0.3, "least_direct_gap_at": "zone-boundary point k = (0.5, 0, 0.5)", "sizes_of_the_largest_moments_within_atomic_spheres_μB": {"Mo": 1.03}}, "structure": {"cell": {"a": 6.447, "c": 17.807}, "sites": [["Ag", "3a", 0, 0, 0], ["Mo", "3b", 0, 0, 0.5], ["Br", "18f", -0.0047, 0.3504, 0.0853]], "relaxed_in": "r²SCAN+U+rVV10 (U = 2.7 eV on Mo)", "starting_structure": "a calculated one from the Alexandria database"}, "ground_state": {"method": "r²SCAN+U+rVV10", "program": "dft", "energy_above_hull_meV_per_atom": 89, "band_gap_eV": 0.0, "magnetic_order": "ferromagnetic"}, "notes_on_the_results": {"notes": ["In HSE06's run a moment on Mo fell from 1.90 to 1.03 μB. In many like cases that we examined, a state that kept its moment lay lower in HSE06, so this gap may be a higher state's, and far off.", "At their nearest, the two edges' k-points lie 0.29 Å⁻¹ apart.", "Both edges belong to the majority spin.", "The moments change markedly in HSE06: one on Mo is 1.03 μB, against 1.90 μB in r²SCAN+U+rVV10.", "The remaining notes are on the crystal's structure and ground state.", "The crystal comes out as a metal with its U, which suits insulators: a U favours moments, and an order of charges or orbitals that would open a gap can be missed."]}, "run_times": {"this_property": ["HSE06 single point with band energies, 3 runs (8 atoms, 81 k-points, spin-polarised): from 65 s (bands at 7 k-points) to 94 s (bands at 11 k-points) on 16 vCPUs (Intel Xeon), summing to 4.0 min.", "PBEsol+U single point, 4 runs (8 atoms, 16 k-points, spin-polarised): 8 to 17 s each on 4 vCPUs (Intel Xeon), summing to 44 s.", "PBEsol+U search for the lowest filling of the orbitals (8 atoms, 16 k-points, spin-polarised, light settings): 8 s on 4 vCPUs (Intel Xeon).", "Together these used 68 vCPU-minutes."]}}